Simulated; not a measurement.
{"film": "amorphous In–Ga oxide (In:Ga = 1:5)", "defect": "an oxygen vacancy", "method": "Plane-wave PAW DFT in VASP 6.6.1, with the potentials In_d, Ga_d_GW, Zn, O and H, at 450 eV, in a periodic amorphous cell of about 72 metal atoms, made self-consistent at the one k-point (¼, ¼, ¼). Each run begins with a rough one in PBEsol, which in a charged cell gives a BRMIX warning, as it starts from neutral atoms. Every run is a single point at a structure that r²SCAN relaxed in our DFT code, in a cell that a learned potential had quenched. A defect's structure is a minimum from a search about one site. It needn't be the lowest there, nor its charge the stable one. The cell has one defect for about 100 O, and a uniform background cancels any charge. Its O are matched to the perfect film's by the least movement, which also names any vacant site, and a distance from the defect is from the nearest of that site and its H. The O K edge is the absorption of X-rays by one O's 1s electron, in the dipole approximation, as the mean of three polarisations. The cell is made self-consistent, without spin, with a whole 1s electron or half of one taken from that O and from the cell, in the meta-GGA r²SCAN or LAK. With that density held, the empty levels are found at four special k-points. A line's energy is its level, plus the cost in total energy of the whole hole in the same functional, plus one constant for each method, which puts crystalline ZnO's highest peak at 537.6 eV, the median of seven published spectra, which span 1.1 eV. Lines are Gaussians, 1 eV wide at half height, and there are no vibrations or excitations of a second electron. Everything is for 528 to 548 eV. The edge is where the cross-section first reaches 0.25 Mb, the mean energy is weighted by it, and a peak is a maximum that stands out by 3% of the highest. An initial-state shift is the depth of r²SCAN's 1s level with no hole, less the mean in the perfect cell. For that, the levels of the half of the atoms that lie furthest from the defect are aligned with the perfect cell's. The O is the hydroxyl's, or at a vacancy the one within 4 Å whose level the vacancy changes most, up or down. It's compared with the O at the same site of the perfect film. A film's spectrum would be the mean over all its O. In, Ga and Zn count as bonded to O within 2.65, 2.35 and 2.5 Å, and to H within 2.45, 2.2 and 2.25, and H to O within 1.3.", "film's_making": "The film is modelled by 8 cubic, periodic and stoichiometric cells of 180 atoms, with no surface and no hydrogen of their own. A learned potential cooled each from a melt, at 10 K/ps from 1,900 to 700 K, at no pressure. r²SCAN relaxed the cells to zero pressure, though a cube keeps a shear stress of about 1 GPa, and aged them: it put a vacancy (neutral, and +2) or a proton at each O, or a hydride beside each metal atom, relaxed, undid that and relaxed again, and kept any form that was over 0.04 eV lower with no O–O or metal–metal bond. A wider search can still find lower ones. A sputtered or ALD film isn't made so, and its structure may differ.", "known_errors": "At three sites in r²SCAN with a whole hole, a 3×3×3 mesh in place of the four k-points changed the cross-section by 1% on average, and moved the edge and peaks by at most 0.1 eV, though a faint peak can come or go. No larger cell was tried, and no second code has repeated a spectrum.", "lab_check": "Six measured peaks of crystalline β-Ga₂O₃, In₂O₃ and Mg(OH)₂ were compared with our nearest ones. On the scale that we had fixed beforehand, from the highest peaks of ZnO and MgO, r²SCAN's with a whole hole were 1.0 eV off on average, or 30% of the peaks' spacing, which misses our bar of 15%. That matched different peaks of MgO, so after seeing the spectra we set the scale here on ZnO alone. On it the miss is 0.5 eV (15%) with a whole hole in either functional, which is no fresh test. Half a hole does as well on the oxides, but gives no separate first peak in the hydroxide. The heights weren't checked, and we found no measured spectrum of a film like these or of a defect.", "series": "O K edges: oxygen vacancies in amorphous In–Ga oxide (In:Ga = 1:5)", "cell": {"name": "cell 7, site 85", "atoms_with_no_defect": "In12 Ga60 O108", "side_Å": 12.94, "film's_density_g/cm³": 5.5}, "charge": "0", "metals_about_the_vacant_site_in_the_perfect_film": "InGa2", "atoms_within_4_Å_of_the_defect_or_described_below,_by_their_numbers_in_this_cell,_xyz_in_Å": "the vacant site: 0.00 0.00 0.00; In 2: 0.67 1.14 1.23; Ga 65: -1.74 0.41 0.38; O 140: 2.53 0.72 0.21; O 162: -1.61 1.66 -1.68; O 160: -1.62 -2.37 0.88; Ga 56: 2.50 0.60 -1.60; O 103: -2.88 -0.46 -0.90; O 141: -0.65 -2.66 -1.37; Ga 38: 0.06 -3.05 0.36; O 166: 0.79 3.03 0.24; O 127: -1.90 2.27 1.06; O 75: 1.87 -2.68 0.28; O 143: 1.37 1.60 -2.62; O 115: -0.38 0.49 3.31; O 152: -3.05 -0.20 1.74; Ga 13: -2.49 -2.33 -0.91; O 112: 2.65 -1.16 -2.16; Ga 49: -0.34 2.12 -2.98; O 157: 0.44 -2.94 2.52; Ga 28: -3.11 0.75 -2.31", "O": "atom 127", "is": "the most changed O within 4 Å", "neighbours_(and_how_many_O_each_metal_has)": "Ga at 1.84 Å (4 O), Ga at 1.98 Å (3 O), In at 2.22 Å (6 O)", "from_the_defect_Å": 3.14, "in_the_perfect_film": "Ga at 1.89 Å (4 O), Ga at 1.95 Å (5 O), In at 2.31 Å (6 O), In at 2.57 Å (6 O)", "moved_from_there_Å": 0.34, "initial-state_shift_in_r²SCAN_eV": -0.08, "of_which_the_change_from_the_perfect_film_eV": -0.57, "absorption_in_the_perfect_film": {"cross-section_in_Mb_at_every_0.5_eV_from_528_eV": {"r²SCAN, whole hole": "0.00 0.00 0.00 0.00 0.00 0.00 0.00 0.02 0.09 0.37 0.95 1.38 1.25 0.88 0.76 0.79 0.77 0.68 0.58 0.56 0.60 0.63 0.64 0.69 0.69 0.70 0.64 0.49 0.42 0.40 0.37 0.35 0.37 0.40 0.38 0.36 0.34 0.32 0.33 0.36 0.38", "r²SCAN, half a hole": "0.00 0.00 0.00 0.00 0.00 0.00 0.01 0.05 0.16 0.38 0.70 1.06 1.14 1.04 1.06 1.05 0.96 0.76 0.64 0.66 0.72 0.73 0.80 0.85 0.89 0.94 0.80 0.67 0.59 0.50 0.43 0.41 0.44 0.46 0.46 0.43 0.40 0.39 0.40 0.40 0.43", "LAK, whole hole": "0.00 0.00 0.00 0.00 0.00 0.00 0.01 0.03 0.10 0.40 0.96 1.30 1.17 0.85 0.78 0.80 0.74 0.63 0.55 0.54 0.57 0.59 0.60 0.66 0.68 0.67 0.62 0.49 0.42 0.41 0.38 0.36 0.37 0.39 0.37 0.35 0.33 0.31 0.32 0.34 0.36"}, "peaks_in_eV_(and_Mb)": {"r²SCAN, whole hole": "533.6 (1.39), 540.5 (0.70), 544.5 (0.40)", "r²SCAN, half a hole": "533.8 (1.15), 540.4 (0.94), 544.7 (0.46)", "LAK, whole hole": "533.6 (1.31), 539.9 (0.68)"}, "edge_eV": {"r²SCAN, whole hole": 532.35, "r²SCAN, half a hole": 532.23, "LAK, whole hole": 532.31}, "mean_energy_eV": {"r²SCAN, whole hole": 538.57, "r²SCAN, half a hole": 538.86, "LAK, whole hole": 538.56}}, "absorption_with_the_defect": {"cross-section_in_Mb_at_every_0.5_eV_from_528_eV": {"r²SCAN, whole hole": "0.00 0.00 0.00 0.00 0.00 0.01 0.05 0.20 0.36 0.41 0.53 0.83 0.96 1.06 1.11 0.91 0.70 0.66 0.69 0.74 0.76 0.70 0.63 0.60 0.58 0.51 0.39 0.34 0.34 0.35 0.35 0.38 0.42 0.44 0.44 0.41 0.37 0.35 0.38 0.39 0.42", "r²SCAN, half a hole": "0.00 0.00 0.00 0.00 0.01 0.04 0.13 0.27 0.30 0.31 0.49 0.71 0.86 1.06 1.20 1.07 0.86 0.80 0.82 0.89 0.95 0.89 0.82 0.80 0.78 0.65 0.53 0.47 0.43 0.40 0.40 0.44 0.49 0.52 0.51 0.46 0.42 0.43 0.43 0.45 0.49", "LAK, whole hole": "0.00 0.00 0.00 0.00 0.00 0.01 0.07 0.21 0.35 0.38 0.54 0.84 0.98 1.07 1.06 0.83 0.66 0.64 0.66 0.69 0.72 0.68 0.61 0.58 0.55 0.49 0.39 0.34 0.35 0.34 0.34 0.37 0.41 0.44 0.44 0.41 0.37 0.35 0.36 0.38 0.42"}, "peaks_in_eV_(and_Mb)": {"r²SCAN, whole hole": "534.8 (1.12), 537.9 (0.76), 544.6 (0.45)", "r²SCAN, half a hole": "535.0 (1.20), 538.0 (0.95), 544.7 (0.52)", "LAK, whole hole": "534.7 (1.09), 538.0 (0.72), 544.8 (0.44)"}, "edge_eV": {"r²SCAN, whole hole": 531.64, "r²SCAN, half a hole": 531.43, "LAK, whole hole": 531.6}, "mean_energy_eV": {"r²SCAN, whole hole": 538.61, "r²SCAN, half a hole": 538.85, "LAK, whole hole": 538.6}}, "change_from_the_perfect_film_eV": {"edge": {"r²SCAN, whole hole": -0.71, "r²SCAN, half a hole": -0.8, "LAK, whole hole": -0.71}, "mean energy": {"r²SCAN, whole hole": 0.03, "r²SCAN, half a hole": -0.01, "LAK, whole hole": 0.04}}, "run_times": ["r²SCAN ground state, with core levels and field gradients, in VASP, 2 runs (179 to 180 atoms): 564 to 568 s each on 16 vCPUs (Intel Xeon).", "r²SCAN single point with a core hole, and its absorption at that density, in VASP, 2 runs (179 to 180 atoms): 2,206 to 3,061 s each on 16 vCPUs (Intel Xeon).", "r²SCAN single point with half a core hole, and its absorption at that density, in VASP, 2 runs (179 to 180 atoms): 2,137 to 2,507 s each on 16 vCPUs (AMD EPYC).", "LAK single point with a core hole, and its absorption at that density, in VASP, 2 runs (179 to 180 atoms): 2,127 to 3,275 s each on 16 vCPUs (AMD EPYC, Intel Xeon).", "LAK ground state, with core levels and field gradients, in VASP, 2 runs (179 to 180 atoms): 754 to 975 s each on 16 vCPUs (AMD EPYC, Intel Xeon)."]}